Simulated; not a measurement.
{"formula": "Sr2HoIrO6", "space_group": "C2/m", "property": "magnetic ground state among collinear orders", "method": {"name": "r²SCAN", "program": "our DFT code", "known_error": "On oxides and halides that come out as metals without a U in our tests, it told rightly whether a magnet has a net moment or is an antiferromagnet in 25 of 44, and gave moments to 32 of 38 that have no magnetic order. Its competing phases and elements may have used any of our builds. Put on one zero, their energies agreed within 0.13 meV per atom in nine of ten, but about one magnetic run in fifty ended in another state."}, "notes": ["The moments are spins alone, and a site's is that within a sphere whose radius is about 0.4 of its atom's shortest bond. That holds only a third to three quarters of a 4d or 5d ion's spin.", "A label such as O1 counts that element's sites, in the structure's order.", "The values with spin–orbit coupling rest on a further run, with no atom moved and the spins started along c. All the others leave it out. That run, and the one without it on the same k-points, are VASP's in r²SCAN, since our DFT code can't add it with our PAW files that hold 4f electrons in the core. VASP's hold them there too.", "Ho is calculated as trivalent, with its 4f electrons held in the core, so their moment and levels are left out. Its PAW file is pslibrary's, regenerated with an added f projector that was set by agreement with VASP.", "Without a U, r²SCAN can turn an insulating oxide or halide with moments into a metal.", "The ground state's values with spin–orbit coupling are our DFT code's without it, plus the changes that VASP finds in r²SCAN, since our DFT code can't add it with our PAW files that hold 4f electrons in the core.", "The magnetic orders were compared without spin–orbit coupling, which is strong on Ir, and can change which is lowest.", "r²SCAN can give a metal moments that are too large, or that the real one lacks, and can choose the wrong order."], "caution": "Some of these results are doubtful; see the notes after them.", "values": {"magnetic_order_without_4f_moments": "ferromagnetic", "kind_of_order_is_decided_in_this_method": true, "net_moment_without_4f_moments_μB_per_formula_unit": 2.0, "magnetisation_without_4f_moments_T": 0.17, "site_moments_without_4f_moments_μB": {"Ir": 0.86, "O1": 0.14, "O2": 0.11}, "spin_polarisation_at_fermi_level_percent_without_4f_moments": -100, "whole_band_gap_of_the_insulating_spin_eV": 3.42, "with_spin_orbit": {"sizes_of_spin_moments_without_4f_moments_μB": {"Ir": 0.76}, "net_spin_moment_without_4f_moments_μB_per_formula_unit": 1.75}, "without_it_on_the_same_k_points": {"sizes_of_spin_moments_without_4f_moments_μB": {"Ir": 0.86}, "net_spin_moment_without_4f_moments_μB_per_formula_unit": 2.0}, "list_of_orders": [{"order": "parallel spins", "energy_meV_per_magnetic_atom": 0}, {"order": "spins opposed in half of the Ir–Ir pairs at 5.74 Å, none at 5.80 Å and half at 5.84 Å", "energy_meV_per_magnetic_atom": 18.0}, {"order": "spins opposed in all of the Ir–Ir pairs at 5.74 Å, none at 5.80 Å and all at 5.84 Å", "energy_meV_per_magnetic_atom": 38}, {"order": "spins opposed in none of the Ir–Ir pairs at 5.74 Å, all at 5.80 Å and all at 5.84 Å", "energy_meV_per_magnetic_atom": 41}]}, "structure": {"cell": {"a": 9.929, "b": 5.764, "c": 5.837, "beta": 125.15}, "sites": [["Sr", "4i", 0.2467, 0, 0.7373], ["Ho", "2a", 0, 0, 0], ["Ir", "2d", 0, 0.5, 0.5], ["O", "4i", 0.2664, 0, 0.1917], ["O", "8j", 0.041, 0.2614, 0.3064]], "relaxed_in": "r²SCAN", "starting_structure": "a calculated one, made by putting other elements into a structure from the Materials Project or the Crystallography Open Database and relaxing it with the learned potential PET-OMat"}, "ground_state": {"method": "r²SCAN", "program": "our DFT code", "energy_above_hull_meV_per_atom": 0}, "notes_on_the_results": {"notes": ["By their coarse meshes of k-points, the list's energies can be several meV off.", "The polarisation is averaged over about 0.1 eV, and is negative since it favours the minority spin.", "This is the lowest state found from eight collinear starts. The list's distances and energies, per Ir, are from rougher runs with fewer k-points, on the structure relaxed from parallel spins. With the two compared states relaxed and with the full k-points, the best other state of short period (spins opposed in half of the pairs at 5.74 Å, half at 5.80 Å and all at 5.84 Å) lies 32 meV per Ir higher. An order that turns over less often, as with two layers up and two down, or unevenly, as with one spin in four, lies closer to parallel spins, at +15.8 meV per Ir with the full k-points, but isn't counted as the best other state. The list leaves out further states, from +50 up.", "It is a half-metal, with its gap in the majority spin.", "Spin–orbit coupling takes the ground state's density of states at the Fermi level from 0.30 to 0.19 per eV per atom.", "By the formula's charges, its Ir has four 5d electrons, and in an octahedron spin–orbit coupling usually leaves such an ion with no moment (J = 0). So the real crystal may well have no moments on Ir, and no order of them. In our tests K₂OsBr₆ and Ba₂YIrO₆ kept their moments even with the coupling, though both are really non-magnetic (Warzanowski et al., doi:10.1103/PhysRevB.108.125120, 2023; and Hammerath et al., arXiv:1707.06027, 2017)."]}}